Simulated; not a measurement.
{"formula": "MgMnPdAu", "space_group": "F-43m", "property": "altermagnetism and spin splitting", "method": {"name": "r²SCAN", "program": "dft", "known_error": "Its classing of a given order agreed with a second analysis for all 137 antiferromagnets in our tests, so it is as sure as the calculated order and structure."}, "notes": ["These values belong to the calculated collinear order, which may well not be the real one, and another order would have others.", "The values leave out spin–orbit coupling.", "The remaining notes are on the crystal's structure and ground state.", "r²SCAN can give a metal moments that are too large, or that the real one lacks, and can choose the wrong order."], "caution": "The crystal's structure or ground state is in some doubt; see the notes after the results.", "values": {"is_altermagnet": false, "largest_spin_moment_within_a_sphere_μB": 4.23}, "structure": {"cell": {"a": 6.365}, "sites": [["Mg", "4a", 0, 0, 0], ["Mn", "4b", 0.5, 0.5, 0.5], ["Pd", "4c", 0.25, 0.25, 0.25], ["Au", "4d", 0.75, 0.75, 0.75]], "relaxed_in": "r²SCAN", "starting_structure": "a calculated one from the Alexandria database"}, "ground_state": {"method": "r²SCAN", "program": "dft", "energy_above_hull_meV_per_atom": 49, "magnetic_order": "antiferromagnetic"}, "notes_on_the_results": {"notes": ["In the calculated order, spins are opposed in 2/3 of the Mn–Mn pairs at 4.50 Å and in 1/3 at 6.36 Å. The real crystal's pattern can be another.", "It isn't an altermagnet, since a translation takes one spin's atoms to the other's, which makes the two spins' bands the same at every k-point. None of the orders that were searched is one.", "The remaining notes are on the crystal's structure and ground state.", "A non-collinear magnetic order, of which none was calculated, is likely to be lower.", "In its magnetic order, a distortion strains the crystal by up to 1.4%, which is averaged out in the structure that is given."]}}